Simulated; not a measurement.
{"series": "Ions by the loss of Br from AlH₃₋ₙBrₙ, in the gas", "what_changes": "the number of H ligands that Br replaces, n", "about": "These values are gathered from the members' own records, and the series may have further members that aren't given here. A pair of members is compared in the methods that have both. The methods disagree on it if two put it in opposite orders, each by more than any stated margin, and it's otherwise too close to tell if one is within that margin. Signs are counted likewise. A percentage is null where the mean size is within the margin. Agreement between methods doesn't show that they're right.", "quantities": [{"quantity": "the threshold at 0 K of dissociative attachment, with the electron on what is lost, in eV", "methods_and_checks": ["A threshold is the least energy that an electron has to bring for the parts at rest, with no barrier or resonance calculated, and a negative one means that the step gives out energy. Single points in PySCF, in a triple-zeta basis with diffuse functions (quadruple zeta for CCSD(T)), on ωB97X-D3(BJ) structures, with a shared spin–orbit shift and, unless the value is vertical, zero-point energy. A member may never have been made. Each ion has the lowest form that any start reached. Other isomers weren't searched for, and may lie lower. Thresholds of attachment aren't checked against measurements."], "members": [{"member": "e⁻ + AlH2Br → AlH2 + Br⁻", "ωB97M-V": 1.2, "PBE0-D3(BJ)": 1.07, "r²SCAN-D4": 1.05, "B2GP-PLYP-D3(BJ)": 1.16, "CCSD(T)": 1.16}, {"member": "e⁻ + AlHBr2 → AlHBr + Br⁻", "ωB97M-V": 1.07, "PBE0-D3(BJ)": 0.95, "r²SCAN-D4": 0.93, "B2GP-PLYP-D3(BJ)": 1.04, "CCSD(T)": 1.05}, {"member": "e⁻ + AlBr3 → AlBr2 + Br⁻", "ωB97M-V": 0.93, "PBE0-D3(BJ)": 0.82, "r²SCAN-D4": 0.8, "B2GP-PLYP-D3(BJ)": 0.91, "CCSD(T)": 0.93}], "agreement": {"margin": 0.05, "all methods": {"on_each_member's_sign": {"agree": 3, "disagree": 0}, "on_each_pair's_order": {"agree": 3, "disagree": 0}}, "PBE0-D3(BJ) against ωB97M-V": {"on_each_member's_sign": {"agree": 3, "disagree": 0}, "on_each_pair's_order": {"agree": 3, "disagree": 0}, "mean_difference": -0.12, "mean_absolute_difference_as_percent_of_the_mean_size": 11.3, "mean_absolute_difference_in_changes_between_members_as_percent_of_their_mean_size": 7.4}, "r²SCAN-D4 against ωB97M-V": {"on_each_member's_sign": {"agree": 3, "disagree": 0}, "on_each_pair's_order": {"agree": 3, "disagree": 0}, "mean_difference": -0.14, "mean_absolute_difference_as_percent_of_the_mean_size": 13.1, "mean_absolute_difference_in_changes_between_members_as_percent_of_their_mean_size": 7.4}, "B2GP-PLYP-D3(BJ) against ωB97M-V": {"on_each_member's_sign": {"agree": 3, "disagree": 0}, "on_each_pair's_order": {"agree": 3, "disagree": 0}, "mean_difference": -0.03, "mean_absolute_difference_as_percent_of_the_mean_size": 2.8, "mean_absolute_difference_in_changes_between_members_as_percent_of_their_mean_size": 7.4}, "CCSD(T) against ωB97M-V": {"on_each_member's_sign": {"agree": 3, "disagree": 0}, "on_each_pair's_order": {"agree": 3, "disagree": 0}, "mean_difference": -0.02, "mean_absolute_difference_as_percent_of_the_mean_size": 1.9, "mean_absolute_difference_in_changes_between_members_as_percent_of_their_mean_size": 14.8}}}, {"quantity": "the threshold at 0 K of dissociative ionisation, in eV", "methods_and_checks": ["A threshold is the least energy that an electron has to bring for the parts at rest, with no barrier or resonance calculated, and a negative one means that the step gives out energy. Single points in PySCF, in a triple-zeta basis with diffuse functions (quadruple zeta for CCSD(T)), on ωB97X-D3(BJ) structures, with a shared spin–orbit shift and, unless the value is vertical, zero-point energy. A member may never have been made. Each ion has the lowest form that any start reached. Other isomers weren't searched for, and may lie lower. The check that follows covers only the members that are marked as within it. On 16 measured thresholds of dissociative ionisation (of halomethanes, three hydrides and three carbonyls), ωB97M-V is off by a mean of 0.25 eV (2.1%), which passes the limit of 3% that was set beforehand, as do its trends."], "members": [{"member": "e⁻ + AlH2Br → AlH2⁺ + Br + 2 e⁻", "ωB97M-V": 11.4, "PBE0-D3(BJ)": 11.55, "r²SCAN-D4": 11.67, "B2GP-PLYP-D3(BJ)": 11.45, "CCSD(T)": 11.52}, {"member": "e⁻ + AlHBr2 → AlHBr⁺ + Br + 2 e⁻", "ωB97M-V": 11.52, "PBE0-D3(BJ)": 11.64, "r²SCAN-D4": 11.72, "B2GP-PLYP-D3(BJ)": 11.56, "CCSD(T)": 11.61}, {"member": "e⁻ + AlBr3 → AlBr2⁺ + Br + 2 e⁻", "ωB97M-V": 11.65, "PBE0-D3(BJ)": 11.74, "r²SCAN-D4": 11.81, "B2GP-PLYP-D3(BJ)": 11.67, "CCSD(T)": 11.74}], "agreement": {"margin": 0.05, "all methods": {"on_each_member's_sign": {"agree": 3, "disagree": 0}, "on_each_pair's_order": {"agree": 2, "disagree": 0, "too_close_to_tell": 1}}, "PBE0-D3(BJ) against ωB97M-V": {"on_each_member's_sign": {"agree": 3, "disagree": 0}, "on_each_pair's_order": {"agree": 3, "disagree": 0}, "mean_difference": 0.12, "mean_absolute_difference_as_percent_of_the_mean_size": 1.0, "mean_absolute_difference_in_changes_between_members_as_percent_of_their_mean_size": 24.0}, "r²SCAN-D4 against ωB97M-V": {"on_each_member's_sign": {"agree": 3, "disagree": 0}, "on_each_pair's_order": {"agree": 2, "disagree": 0, "too_close_to_tell": 1}, "mean_difference": 0.21, "mean_absolute_difference_as_percent_of_the_mean_size": 1.8, "mean_absolute_difference_in_changes_between_members_as_percent_of_their_mean_size": 44.0}, "B2GP-PLYP-D3(BJ) against ωB97M-V": {"on_each_member's_sign": {"agree": 3, "disagree": 0}, "on_each_pair's_order": {"agree": 3, "disagree": 0}, "mean_difference": 0.0367, "mean_absolute_difference_as_percent_of_the_mean_size": 0.3, "mean_absolute_difference_in_changes_between_members_as_percent_of_their_mean_size": 12.0}, "CCSD(T) against ωB97M-V": {"on_each_member's_sign": {"agree": 3, "disagree": 0}, "on_each_pair's_order": {"agree": 3, "disagree": 0}, "mean_difference": 0.1, "mean_absolute_difference_as_percent_of_the_mean_size": 0.9, "mean_absolute_difference_in_changes_between_members_as_percent_of_their_mean_size": 12.0}}}, {"quantity": "the threshold at 0 K of dissociative attachment, with the electron on what remains, in eV", "methods_and_checks": ["A threshold is the least energy that an electron has to bring for the parts at rest, with no barrier or resonance calculated, and a negative one means that the step gives out energy. Single points in PySCF, in a triple-zeta basis with diffuse functions (quadruple zeta for CCSD(T)), on ωB97X-D3(BJ) structures, with a shared spin–orbit shift and, unless the value is vertical, zero-point energy. A member may never have been made. Each ion has the lowest form that any start reached. Other isomers weren't searched for, and may lie lower. Thresholds of attachment aren't checked against measurements."], "members": [{"member": "e⁻ + AlH2Br → AlH2⁻ + Br", "ωB97M-V": 3.32, "PBE0-D3(BJ)": 3.34, "r²SCAN-D4": 3.45, "B2GP-PLYP-D3(BJ)": 3.47, "CCSD(T)": 3.31}, {"member": "e⁻ + AlHBr2 → AlHBr⁻ + Br", "ωB97M-V": 2.54, "PBE0-D3(BJ)": 2.61, "r²SCAN-D4": 2.76, "B2GP-PLYP-D3(BJ)": 2.68, "CCSD(T)": 2.57}, {"member": "e⁻ + AlBr3 → AlBr2⁻ + Br", "ωB97M-V": 1.59, "PBE0-D3(BJ)": 1.71, "r²SCAN-D4": 1.89, "B2GP-PLYP-D3(BJ)": 1.74, "CCSD(T)": 1.69}], "agreement": {"margin": 0.05, "all methods": {"on_each_member's_sign": {"agree": 3, "disagree": 0}, "on_each_pair's_order": {"agree": 3, "disagree": 0}}, "PBE0-D3(BJ) against ωB97M-V": {"on_each_member's_sign": {"agree": 3, "disagree": 0}, "on_each_pair's_order": {"agree": 3, "disagree": 0}, "mean_difference": 0.07, "mean_absolute_difference_as_percent_of_the_mean_size": 2.8, "mean_absolute_difference_in_changes_between_members_as_percent_of_their_mean_size": 5.8}, "r²SCAN-D4 against ωB97M-V": {"on_each_member's_sign": {"agree": 3, "disagree": 0}, "on_each_pair's_order": {"agree": 3, "disagree": 0}, "mean_difference": 0.217, "mean_absolute_difference_as_percent_of_the_mean_size": 8.7, "mean_absolute_difference_in_changes_between_members_as_percent_of_their_mean_size": 9.8}, "B2GP-PLYP-D3(BJ) against ωB97M-V": {"on_each_member's_sign": {"agree": 3, "disagree": 0}, "on_each_pair's_order": {"agree": 3, "disagree": 0}, "mean_difference": 0.147, "mean_absolute_difference_as_percent_of_the_mean_size": 5.9, "mean_absolute_difference_in_changes_between_members_as_percent_of_their_mean_size": 0.6}, "CCSD(T) against ωB97M-V": {"on_each_member's_sign": {"agree": 3, "disagree": 0}, "on_each_pair's_order": {"agree": 3, "disagree": 0}, "mean_difference": 0.04, "mean_absolute_difference_as_percent_of_the_mean_size": 1.9, "mean_absolute_difference_in_changes_between_members_as_percent_of_their_mean_size": 6.4}}}]}